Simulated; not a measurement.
{"formula": "Fr2RbAsF6", "space_group": "Fm-3m", "property": "refractive index and optical absorption", "method": {"name": "r²SCAN by independent particles, moved to HSE06's gap, without excitons, local fields, phonons or spin–orbit coupling", "program": "dft", "known_error": "In our tests on 54 crystals with direct gaps over 1.2 eV, it missed the refractive index measured below the gap by 3% on average, while Abbe numbers were about a quarter too high, and absorption near the edge was often only half the measured."}, "notes": ["The onsets rest on HSE06's gap, which is too narrow in such halides, and leave out excitons, which lower a real edge and so take back part of that error. In our tests on five, that gap lay from 1.5 eV under the measured edge of absorption to 0.3 above it.", "The remaining notes are on the crystal's structure and ground state.", "Nearly all the compounds of Fr from which the hull is built are copies of like elements' compounds, so a missing competing phase is likelier than usual.", "The gap of a halide in r²SCAN is typically 25 to 35% too narrow, by our tests."], "structure": {"cell": {"a": 9.499}, "sites": [["Fr", "8c", 0.25, 0.25, 0.25], ["Rb", "4a", 0, 0, 0], ["As", "4b", 0.5, 0.5, 0.5], ["F", "24e", 0.283, 0, 0]], "relaxed_in": "r²SCAN", "starting_structure": "a guess, made by putting other elements into another crystal's structure, with its cell estimated from like compounds, by learned potentials and a fit to DFT's volumes"}, "values": {"refractive_index_at_long_wavelengths": 1.62, "electronic_permittivity": 2.62, "refractive_index_at_589_nm": 1.64, "abbe_number": 44, "onset_of_direct_absorption_at_1_per_μm_eV": 5.91, "onset_above_band_gap_eV": 0.2, "onset_of_direct_absorption_at_10_per_μm_eV": 5.94, "direct_absorption_at_589_nm_per_μm": 0, "efficiency_of_an_ideal_solar_cell_0.5_μm_thick_by_direct_absorption_percent": 0.0}, "ground_state": {"method": "r²SCAN", "program": "dft", "energy_above_hull_meV_per_atom": 34, "magnetic_order": "none"}, "notes_on_the_results": {"notes": ["Every transition is moved up by 0.92 eV, which makes the least direct gap 5.91 eV, as in HSE06. The band gap in HSE06 is 5.71 eV, and without phonons nothing is absorbed between the two.", "The transition across r²SCAN's least direct gap, at L, is allowed: its Kane energy 2|p|²/m is 1.73 eV, as a mean over polarisations.", "Up to 13 eV, the mean ε₂, smoothed by 0.1 eV, has 6 peaks, of which the lowest in energy and the most prominent are 2.3 at 6.1 eV, 4.4 at 6.5 eV, 4.0 at 10.0 eV and 2.8 at 12.8 eV."]}, "run_times": {"this_property": ["HSE06 single point with band energies (10 atoms, 3×3×3 k-mesh, bands at 4 k-points): 15 s on 16 vCPUs (Intel Xeon).", "r²SCAN single point with independent-particle optics, 2 runs (10 atoms, 5×5×5 k-mesh): 13 s (1 k-point for the optics, 24 empty bands) and 1.9 min (41 empty bands, k·p interpolation between the k-points) on 4 vCPUs (Intel Xeon).", "Together these used 13 vCPU-minutes."]}}